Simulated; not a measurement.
{"formula": "Sc2S3", "space_group": "Fddd", "property": "barrier to an ion's migration", "of": {"ion": "S", "charge": -2, "mechanism": "vacancy", "path": "the easiest"}, "method": {"name": "HSE06 in a supercell, on paths from nudged elastic bands in the learned potential PET-MAD", "program": "The DFT code, with UPET 0.3.1 and ASE 3.30 for the paths", "known_error": "In our tests on 21 barriers of charged defects in insulators, nearly all of them vacancies, HSE06 missed the measured one by 0.16 eV on average and was too low in 17, where r²SCAN missed by 0.13 eV."}, "notes": ["The barrier is the least energy, above the lowest form of one isolated vacancy, at which the hops that were found join into an endless path. The energy to make the vacancy, its binding to other defects, and zero-point motion are left out.", "The potential's own values come from structures that the learned potential PET-MAD relaxed and DFT didn't. The potential was trained on r²SCAN, and has no notion of charge.", "HSE06 samples the supercell's whole zone with one special k-point.", "An element's sites are numbered in the order in which the structure lists them.", "Fixed settings of the search for hops, unless a run says otherwise: BFGS relaxes the defect's forms to 0.015 eV/Å or for 150 steps, whichever comes first. A band starts with 5 to 9 images between its ends, and has springs of 1 eV/Å² and the improved tangent. FIRE moves it to 0.3 eV/Å or for 25 steps, and then, with its top image climbing and looser limits for the others, to 0.04 eV/Å or for 80 steps. A band that passes a resting place is split there. A top image that hasn't settled is then moved on its own, by BFGS. A hop is given up if its ends relax to other places, if over 0.12 eV/Å is left on its top image, or if an atom jumps over 2.2 Å between images. In a larger cell BFGS relaxes each form and saddle to 0.01 eV/Å or for 110 steps, with a saddle kept from moving along its band. Any band still running 120 minutes into the search is stopped, and so is any relaxation at 180 minutes.", "Fixed settings of DFT's correction of a hop: it takes up to 10 quasi-Newton steps, which start from the potential's force constants and move no atom over 0.2 Å. They end once the next is predicted to change the energy by under 0.02 eV, or 0.06 after the last that is allowed, and that change is added. A saddle whose first forces reach 0.15 eV/Å (rms) is also tested by a step off it, if any step is left. HSE06 takes its own such steps after the semilocal functional's, from that one's geometry and force constants wherever it has settled the cell.", "The remaining notes are on the crystal's structure and ground state.", "The gap in r²SCAN is typically 20 to 30% too narrow, by our tests."], "caution": "Some of these results are doubtful; see the notes after them.", "structure": {"origin_choice": 2, "cell": {"a": 7.414, "b": 10.418, "c": 22.121}, "sites": [["Sc", "16g", 0.125, 0.125, 0.0414], ["Sc", "16g", 0.125, 0.125, 0.3775], ["S", "16e", 0.3654, 0.125, 0.125], ["S", "32h", 0.1166, 0.3702, 0.2056]], "relaxed_in": "r²SCAN", "starting_structure": "a calculated one from the Materials Project"}, "values": {"barrier_eV": 1.65, "path_crosses_the_crystal": "in the ab plane", "hops_calculated_in_DFT": [{"between": "S2 and S2", "length_Å": 3.57, "direction": "along c", "saddle_above_the_lowest_form_eV": 1.58}, {"between": "S2 and S2", "length_Å": 3.58, "direction": "along a", "saddle_above_the_lowest_form_eV": 1.65}], "energy_above_the_lowest_form_eV": {"S1": 0.0, "S2": 0.22}, "neighbours_of_the_moving_ion": {"at_the_limiting_saddle": "2 Sc at 2.36 Å, 2 more Sc at 3.08 Å and 4 S at 3.22 to 3.37 Å", "nearest_other_atom_there": "S at 4.11 Å", "nearest_Sc_there_had_they_not_moved": "1.77 to 1.97 Å", "nearest_Sc_when_it_is_on_its_lattice_site": "4 at 2.56 to 2.61 Å"}, "by_the_learned_potential_alone": {"barrier_without_size_correction_eV": 1.65, "energies_along_the_limiting_hop_without_size_correction_eV": [0.13, 0.39, 0.93, 1.43, 1.65, 1.41, 0.92, 0.39, 0.15], "limiting_hop_bows_by_Å": 0.0}}, "ground_state": {"method": "r²SCAN", "program": "dft", "energy_above_hull_meV_per_atom": 0, "magnetic_order": "none"}, "notes_on_the_results": {"notes": ["The supercell has 60 atoms and repeats every 10.4 Å, with the crystal's lattice held. The vacancy is made by removing S²⁻, against a uniform background charge, so no polaron goes with it. The lattice is r²SCAN's, and HSE06's own could give another barrier. The potential has no notion of charge, so its own energies may be those of another charge.", "As the potential relaxes it in this supercell, without DFT, the vacancy is lowest at S1. It is 0.13 eV higher at S2.", "For the lowest vacancy, the other form and the other saddle, DFT's energy is that of a structure which the potential relaxed and DFT didn't, since DFT's forces on it were already small. The path that was followed crosses the crystal along a. With other hops, which only the potential followed here and puts no higher than the limiting one, a path crosses the crystal in the ab plane.", "The barrier isn't corrected for the strain between the defect and its periodic copies, which is often worth 0.1 eV. The potential's correction, from a cell of 240 atoms (18.8 Å), wasn't applied, since its energies, on structures that it relaxed and DFT didn't, shift there against each other by up to 0.22 eV, which for an anion's vacancy may come from a change of its charge in the potential, and not from strain. By a sum over point charges, the charge's interaction with its copies makes the barrier too high by about 0.6 eV divided by the static permittivity, which wasn't calculated.", "For comparison, r²SCAN by the DFT code puts the limiting saddle 1.67 eV above the same form of the vacancy, in the same supercell, where HSE06 has 1.65. The semilocal functional's forces were already small for the vacancy and the saddle, which it left as the potential had relaxed them.", "On the vacancy as the potential had relaxed it, HSE06 found forces of 0.07 eV/Å (rms), so small that the gain from relaxing was only estimated. On the saddle as the potential had relaxed it, HSE06 found forces of 0.08 eV/Å (rms), and took 1 step, which moved atoms by up to 0.03 Å.", "HSE06's barrier was sought only for the easiest path. In the semilocal functional, the easiest path takes 1.67 eV, and joining hops into one network in all three directions takes 1.99 eV, by a calculation that rests partly on structures which only the potential relaxed.", "In the supercell the potential has 1.65 eV for the saddle that limits its own easiest path, and on the same structures, with no atom moved, a second potential, PET-OMat, has 1.51 eV.", "The search follows a limited number of forms and hops, and can miss a lower path. Of 17 candidate hops, 9 were followed to a saddle."]}, "run_times": {"this_property": ["HSE06 single point, 6 runs: from 16 s (20 atoms, 15 k-points) to 43 s (59 atoms, 1 k-point, charged cell) on 16 vCPUs, summing to 3.3 min.", "r²SCAN single point, 5 runs: from 10 s (20 atoms, 15 k-points) to 21 s (59 atoms, 1 k-point, charged cell) on 4 vCPUs (AMD EPYC), summing to 87 s.", "The learned potential PET-MAD, relaxations and nudged elastic bands for a vacancy's hops (59 atoms, at least 9 paths, minima and saddles relaxed again with 239 atoms): 3.2 min on 16 vCPUs (Intel Xeon).", "The learned potential PET-MAD, finite-difference Hessian to precondition DFT's steps, 4 runs (59 atoms): 37 to 59 s each on 4 vCPUs (AMD EPYC), summing to 3.4 min.", "Together these used 2.1 vCPU-hours."]}}